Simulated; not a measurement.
{"film": "amorphous In–Ga–Zn oxide (In:Ga:Zn = 2:3:1)", "defect": "an oxygen vacancy", "method": "Plane-wave PAW DFT in VASP 6.6.1, with the potentials In_d, Ga_d_GW, Zn, O and H, at 450 eV, in a periodic amorphous cell of about 72 metal atoms, made self-consistent at the one k-point (¼, ¼, ¼). Each run begins with a rough one in PBEsol, which in a charged cell gives a BRMIX warning, as it starts from neutral atoms. Every run is a single point at a structure that r²SCAN relaxed in our DFT code, in a cell that a learned potential had quenched. A defect's structure is a minimum from a search about one site. It needn't be the lowest there, nor its charge the stable one. The cell has one defect for about 100 O, and a uniform background cancels any charge. Its O are matched to the perfect film's by the least movement, which also names any vacant site, and a distance from the defect is from the nearest of that site and its H. r²SCAN and LAK are meta-GGAs, and HSE06 is a screened hybrid. A hyperfine coupling, as ESR or ENDOR sees it, is between the cell's one unpaired electron and a nucleus, with the atoms at rest, scalar relativity and no spin–orbit coupling. It has an isotropic (Fermi contact) part and a dipolar one, and its principal values include both. The core's polarisation is included for O, and left out for the metals. The nuclear g-factors are 5.586 for ¹H, −0.758 for ¹⁷O, 1.231 for ¹¹⁵In, 1.344 for ⁶⁹Ga and 0.350 for ⁶⁷Zn, from PySCF's table. An atom's spin is that within its own sphere, so the atoms' spins add up to less than one, and H's small sphere holds only about 37% of a neutral H atom's. The spread is the share of the atoms over which the spin lies, by the participation ratio of their spins' sizes. The pattern's standard deviation is that in field of all the ESR lines together, resolved splittings included, from the couplings of all the cell's In, Ga and H, taken as those isotopes, over all directions, at a g of 2 and in a much greater field. It isn't one line's width, and where one nucleus gives most of it, ESR may see separate lines. In, Ga and Zn count as bonded to O within 2.65, 2.35 and 2.5 Å, and to H within 2.45, 2.2 and 2.25, and H to O within 1.3.", "film's_making": "The film is modelled by 8 cubic, periodic and stoichiometric cells of 174 atoms, with no surface and no hydrogen of their own. A learned potential cooled each from a melt, at 10 K/ps from 1,900 to 700 K, at no pressure. r²SCAN relaxed the cells to zero pressure, though a cube keeps a shear stress of about 1 GPa, and aged them: it put a vacancy (neutral, and +2) or a proton at each O, or a hydride beside each metal atom, relaxed, undid that and relaxed again, and kept any form that was over 0.04 eV lower with no O–O or metal–metal bond. A wider search can still find lower ones. A sputtered or ALD film isn't made so, and its structure may differ.", "known_errors": "Such a form is almost never the stable one, and many sites have none. Of about 2,100, 99% lay over the mean of the two neighbouring charges in HSE06, and a neutral H atom by 1.7 to 3.2 eV. In eight small radicals in r²SCAN, each element's largest principal values were on average within 3% of those of PySCF with all electrons. In another, whose spin lies in a p orbital of O, r²SCAN's isotropic part there was 50% too large, and HSE06's 4%. At a Zn with spin in its d shell, the core's term that is left out can exceed the isotropic coupling. In six defects' cells in r²SCAN, four k-points moved the largest isotropic coupling by at most 3%, though in three the gap closed, so a larger cell, which wasn't tried, might not hold the electron so. LAK's and HSE06's values are at r²SCAN's structure, and would differ at their own. No second code has repeated a film.", "lab_check": "Against the largest principal values at ten nuclei, of interstitial Zn in ZnSe, H in CaF₂, muonium in MgO and the radicals ZnH, GaO and InO, HSE06's median miss was 5%, with eight within 30%, which passes our bars of 15% and three quarters. r²SCAN's was 5%, and LAK's 6%. But the only Ga and In among them, in GaO and InO, were 46 and 68% too small in HSE06, 30 and 44% in r²SCAN, and 10 and 12% in LAK. We found no measured coupling of a vacancy, or in a film.", "series": "Hyperfine couplings: oxygen vacancies in amorphous In–Ga–Zn oxide (In:Ga:Zn = 2:3:1)", "cell": {"name": "cell 5, site 98", "atoms_with_no_defect": "In24 Ga36 Zn12 O102", "side_Å": 12.95, "film's_density_g/cm³": 5.81}, "charge": "+1", "metals_about_the_vacant_site_in_the_perfect_film": "In3", "atoms_within_4_Å_of_the_defect_or_described_below,_by_their_numbers_in_this_cell,_xyz_in_Å": "the vacant site: 0.00 0.00 0.00; In 3: 0.94 -0.11 1.80; In 11: 1.15 -1.46 -1.07; In 0: -2.23 0.74 -0.84; O 117: 1.44 0.20 -2.30; O 162: -1.88 -1.27 -1.64; O 123: -1.39 2.54 0.07; O 147: 2.58 -1.28 0.86; O 154: 0.55 -2.98 0.19; O 163: -2.63 0.53 1.42; O 111: 0.16 1.62 2.67; O 125: -0.31 -1.49 2.74; O 169: -1.27 1.10 -2.74; Zn 64: -1.59 2.14 2.04; Ga 32: 0.40 1.63 -3.03; Zn 67: -2.22 -0.87 2.71; O 127: 1.92 2.94 0.91; Zn 70: 0.32 3.62 -0.24; Zn 62: 2.75 1.72 -1.78; In 23: -1.44 -3.30 -1.02; O 136: 1.21 2.94 -1.98; O 144: -2.14 -2.99 0.97; In 22: 2.72 -3.53 0.66", "electrons": "one more than O²⁻, OH⁻, H⁻ and H₂ need", "spin's_spread": {"r²SCAN": 0.055, "LAK": 0.051, "HSE06": 0.047}, "atom_with_the_most_spin_in_its_sphere": {"r²SCAN": "In 3", "LAK": "In 3", "HSE06": "In 3"}, "nuclei,_which_are_any_H_and_the_atoms_with_the_most_spin_or_contact_density": [{"nucleus": "¹¹⁵In of atom 3", "neighbours": "O at 2.08, 2.09, 2.16 and 2.22 Å; nearest metal Ga at 2.95 Å", "from_the_defect_Å": 2.04, "in_the_perfect_film": "O at 2.05, 2.09, 2.10, 2.16 and 2.25 Å; nearest metal Ga at 2.96 Å", "moved_from_there_Å": 0.09, "spin_in_s,_p_and_d": {"r²SCAN": "0.083 0.056 0.007", "LAK": "0.088 0.062 0.005", "HSE06": "0.095 0.056 0.008"}, "isotropic_coupling_MHz": {"r²SCAN": 2561, "LAK": 2592, "HSE06": 2697}, "principal_values_MHz": {"r²SCAN": [2498, 2499, 2685], "LAK": [2523, 2525, 2729], "HSE06": [2630, 2632, 2831]}}, {"nucleus": "¹⁷O of atom 147", "neighbours_(and_how_many_O_each_metal_has)": "Ga at 1.89 Å (4 O), In at 2.22 Å (4 O), In at 2.27 Å (5 O), In at 2.41 Å (5 O)", "from_the_defect_Å": 3.0, "in_the_perfect_film": "Ga at 1.87 Å (4 O), In at 2.25 Å (5 O), In at 2.25 Å (5 O), In at 2.41 Å (6 O)", "moved_from_there_Å": 0.08, "spin_in_s,_p_and_d": {"r²SCAN": "0.010 0.067 0.000", "LAK": "0.010 0.071 0.000", "HSE06": "0.012 0.069 0.000"}, "isotropic_coupling_MHz": {"r²SCAN": -94, "LAK": -97, "HSE06": -101}, "principal_values_MHz": {"r²SCAN": [-81, -81, -121], "LAK": [-84, -84, -122], "HSE06": [-87, -87, -129]}}, {"nucleus": "¹¹⁵In of atom 11", "neighbours": "O at 2.06, 2.09, 2.10, 2.32 and 2.41 Å; nearest metal Ga at 3.03 Å", "from_the_defect_Å": 2.15, "in_the_perfect_film": "O at 2.08, 2.11, 2.13, 2.13, 2.38 and 2.41 Å; nearest metal Ga at 3.05 Å", "moved_from_there_Å": 0.09, "spin_in_s,_p_and_d": {"r²SCAN": "0.030 0.023 0.011", "LAK": "0.030 0.024 0.010", "HSE06": "0.034 0.024 0.011"}, "isotropic_coupling_MHz": {"r²SCAN": 924, "LAK": 853, "HSE06": 964}, "principal_values_MHz": {"r²SCAN": [892, 898, 983], "LAK": [819, 823, 917], "HSE06": [930, 935, 1028]}}, {"nucleus": "¹⁷O of atom 111", "neighbours_(and_how_many_O_each_metal_has)": "Ga at 1.83 Å (4 O), Zn at 1.93 Å (5 O), In at 2.09 Å (4 O)", "from_the_defect_Å": 3.13, "in_the_perfect_film": "Ga at 1.82 Å (4 O), Zn at 1.92 Å (5 O), In at 2.10 Å (5 O)", "moved_from_there_Å": 0.11, "spin_in_s,_p_and_d": {"r²SCAN": "0.004 0.050 0.000", "LAK": "0.004 0.053 0.000", "HSE06": "0.005 0.049 0.000"}, "isotropic_coupling_MHz": {"r²SCAN": -38.9, "LAK": -40.4, "HSE06": -38.8}, "principal_values_MHz": {"r²SCAN": [-29.0, -29.0, -58.7], "LAK": [-30.6, -30.7, -59.8], "HSE06": [-28.8, -28.9, -58.8]}}, {"nucleus": "¹¹⁵In of atom 22", "neighbours": "O at 2.07, 2.08, 2.18, 2.27 and 2.29 Å; nearest metal In at 3.12 Å", "from_the_defect_Å": 4.51, "in_the_perfect_film": "O at 2.08, 2.10, 2.18, 2.22 and 2.25 Å; nearest metal In at 3.11 Å", "moved_from_there_Å": 0.09, "spin_in_s,_p_and_d": {"r²SCAN": "0.005 0.001 0.001", "LAK": "0.005 0.000 0.001", "HSE06": "0.005 0.001 0.001"}, "isotropic_coupling_MHz": {"r²SCAN": 164, "LAK": 130, "HSE06": 149}, "principal_values_MHz": {"r²SCAN": [162, 163, 167], "LAK": [128, 128, 133], "HSE06": [147, 147, 153]}}, {"nucleus": "¹¹⁵In of atom 0", "neighbours": "O at 2.16, 2.18, 2.20, 2.24, 2.30 and 2.32 Å; nearest metal Ga at 3.12 Å", "from_the_defect_Å": 2.5, "in_the_perfect_film": "O at 2.13, 2.18, 2.20, 2.21, 2.29 and 2.42 Å; nearest metal Zn at 3.18 Å", "moved_from_there_Å": 0.36, "spin_in_s,_p_and_d": {"r²SCAN": "0.003 0.001 0.001", "LAK": "0.002 0.001 0.001", "HSE06": "0.003 0.002 0.001"}, "isotropic_coupling_MHz": {"r²SCAN": 101, "LAK": 68, "HSE06": 92}, "principal_values_MHz": {"r²SCAN": [98, 98, 107], "LAK": [65, 66, 74], "HSE06": [89, 89, 99]}}], "ESR_pattern's_standard_deviation_mT": {"whole": {"r²SCAN": 280.6, "LAK": 280.8, "HSE06": 294.9}, "without_the_nucleus_that_adds_most": {"r²SCAN": 98.0, "LAK": 89.6, "HSE06": 101.4}}, "run_times": ["r²SCAN single point with spin, and hyperfine couplings, in VASP (173 atoms): 2,752 s on 16 vCPUs (AMD EPYC).", "LAK single point with spin, and hyperfine couplings, in VASP (173 atoms): 3,397 s on 16 vCPUs (AMD EPYC).", "HSE06 single point with spin, and hyperfine couplings, in VASP (173 atoms): 3,996 s on 32 vCPUs (Intel Xeon)."]}